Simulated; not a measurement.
{"material": "amorphous SiO₂/largely crystalline HfO₂ with an oxide layer of 75% W and 25% Y", "family": "dipole layers between amorphous silica and largely crystalline hafnia", "design": {"dopant": "Y", "codopant": "W", "share": 75}, "added_cations_1e14_per_cm2": {"W": 5.44, "Y": 1.81}, "method": "Learned potentials made this structure. NEP89 quenched the two films, and PET-MAD relaxed them, and then, with every mass set to 25 u, melted the middle of the stack at 5000 K, held it at 3200 K for 4.5 ps, cooled it to 1400 K in 9 ps and then to 100 K, and relaxed it. r²SCAN at 500 eV (PAW, Γ point, dipole correction) then relaxed it for up to 12 steps, towards 0.12 eV/Å. Atoms tagged 0 stayed where the potentials put them, and those tagged 2 moved as one body. The undoped stacks' and crystalline oxides' values were calculated beforehand in the DFT code, with the same PAW files. A threshold shift is the vacuum step of a blank, which is the same stack with a layer of HfO₂, less this stack's.", "check_against_measurements": "This method missed its check: for six elements, differences between mean shifts were 0.32 V off, where 0.25 was allowed and predicting no change gives 0.44. That supports a large change's direction, and not its size. The other quantities are unchecked. No measured shift was compared for W. Measured with Y alone, in other stacks: −0.14 V for 0.1 nm of its oxide, and −0.22 V for 0.7 nm (Zheng et al., IEEE Transactions on Electron Devices, 2022).", "limits": "There is no silicon channel, gate metal or fixed charge, and the layer was put at the interface by hand. The potentials have no explicit long-range electrostatics. PET-MAD's energies favour large dipoles more than r²SCAN's do, so it probably exaggerates differences between layers. The slab's free faces can set its gap. The melt's height is fixed by an assumed volume for each oxide, which the added thickness mostly repeats.", "note": "This is one small glass. Its step scatters from glass to glass by 0.6 to 1.2 V, depending on the layer, so only the mean of many is a prediction. A state's shares are as the DFT code divides it among the atoms, and another division would give other shares.", "zero_of_the_shifts": "The blank only adds HfO₂ to HfO₂, which should shift nothing, yet its vacuum step lies 0.26 ± 0.05 V from that of the stack with no layer, for an unknown cause. So the zero of these shifts is unsure by about that much, and those from the blank were mostly more negative than the measured ones. This layer's mean shift is negative from the blank and positive from the stack with no layer, so the calculation doesn't show which way it moves a threshold.", "threshold_shift_of_all_cells_V": {"mean": -0.235, "standard_error": 0.076, "cells": 127, "mean_from_the_stack_with_no_layer": 0.027}, "r2SCAN": {"vacuum_step_hafnia_less_silica_eV": -0.044, "slab_gap_eV": 2.72, "highest_filled_state_shares": {"Si": 0.03, "O": 0.95, "Hf": 0.0, "Y": 0.02, "W": 0.0}, "lowest_empty_state_shares": {"Si": 0.01, "O": 0.38, "Hf": 0.03, "Y": 0.0, "W": 0.58}, "threshold_shift_V": -2.039, "largest_force_left_eV_per_angstrom": 0.524, "dopants": {"W": {"effective_coordination_number": 4.84, "oxygen_bond_angstrom": 1.852, "share_of_its_oxygens_on_Si": 0.32, "share_of_its_oxygens_on_Hf": 0.39}, "Y": {"effective_coordination_number": 4.85, "oxygen_bond_angstrom": 2.21, "share_of_its_oxygens_on_Si": 0.2, "share_of_its_oxygens_on_Hf": 0.5}}, "Si_O_Si_bridges": 42, "oxygens_on_one_Si": 12, "O_O_bonds": 0}, "structure_from_the_learned_potentials": {"cell_angstrom": [10.5, 10.5, 30.0], "elements": "Si Si Si O O Si O Si O O O O O Si O Si O Si O O O Si O O Si O O O O O Si Si Si O Si Si O Si O O O O Si O Si O O O O O Si Si O O O Si Si O O O Si O O Si O O O O O O O O Hf O O O Hf O O O O O O O O O O O Hf Hf O O O O Hf O Hf Hf Hf Hf Hf O O O O Hf O Hf O Hf Hf O O O O Hf O O Hf O Hf Hf Hf O O Hf Hf O Hf Hf O O O O Hf O O O O O O O O O O O Y W O O W W O O O W O O W Y W O O O O O O O O O O O O", "tags": "10000010011110101010001000001111110011000001101000111111111011110110100012221221221222211111122111212121121212221121112221122111221221211122122111111111111111111111111111111", "positions_angstrom": [[5.256, 5.866, 11.278], [4.351, 6.326, 8.672], [2.448, 8.462, 7.824], [2.838, 4.144, 5.984], [7.627, 9.33, 5.126], [5.653, 1.527, 7.573], [5.153, 0.843, 8.934], [7.677, 0.293, 5.82], [6.146, 0.677, 6.254], [9.724, 5.808, 14.749], [5.334, 9.06, 15.542], [3.993, 6.17, 10.237], [5.911, 7.348, 11.437], [7.079, 5.138, 5.926], [1.932, 7.799, 15.737], [1.261, 4.443, 6.233], [1.575, 3.294, 10.146], [0.442, 7.311, 6.174], [4.478, 9.556, 10.66], [1.574, 8.473, 6.44], [0.241, 3.421, 5.432], [9.214, 2.897, 5.748], [9.517, 4.089, 9.85], [8.537, 1.519, 5.089], [8.112, 7.9, 5.756], [5.745, 7.101, 8.514], [7.882, 7.853, 7.377], [10.353, 6.924, 7.625], [2.497, 3.824, 12.289], [8.593, 7.805, 13.151], [0.053, 7.617, 9.116], [8.642, 9.95, 10.446], [9.192, 5.551, 10.531], [0.222, 6.137, 9.983], [7.291, 6.694, 8.366], [4.309, 4.074, 6.662], [7.078, 9.483, 10.357], [4.905, 9.402, 14.028], [3.362, 9.729, 8.171], [4.557, 2.524, 6.974], [8.149, 4.062, 5.364], [8.451, 0.153, 7.238], [8.473, 1.536, 8.106], [9.582, 8.763, 9.763], [3.805, 0.068, 9.534], [7.405, 5.312, 7.518], [1.48, 8.33, 9.117], [3.285, 7.091, 7.738], [7.002, 2.208, 8.176], [9.685, 7.836, 5.322], [5.853, 8.942, 11.301], [3.365, 4.652, 13.322], [8.216, 6.519, 9.682], [0.579, 7.359, 13.084], [5.06, 7.978, 17.928], [9.657, 6.594, 13.364], [2.566, 0.672, 13.767], [8.771, 0.924, 9.618], [6.108, 9.456, 12.864], [4.376, 4.826, 8.097], [2.691, 2.451, 11.215], [6.333, 4.874, 10.596], [2.202, 1.377, 12.384], [0.604, 4.253, 9.401], [0.984, 4.418, 7.853], [2.691, 1.078, 10.008], [3.951, 8.16, 13.563], [9.368, 2.627, 7.346], [4.172, 0.329, 13.911], [7.318, 6.586, 5.191], [1.026, 5.926, 5.596], [5.529, 4.662, 5.736], [1.329, 9.935, 20.751], [3.817, 6.436, 23.088], [6.304, 1.19, 24.847], [3.817, 9.936, 23.09], [6.61, 2.975, 20.767], [6.347, 6.437, 22.89], [1.1, 6.432, 22.912], [5.199, 4.633, 21.226], [6.303, 4.688, 24.845], [3.505, 1.182, 24.908], [7.794, 1.31, 21.136], [8.744, 8.184, 24.911], [1.059, 4.683, 24.868], [6.304, 8.193, 24.84], [9.074, 2.929, 23.096], [7.717, 8.671, 15.295], [6.668, 10.099, 20.788], [9.875, 4.125, 15.881], [5.094, 8.014, 20.946], [0.06, 4.694, 21.268], [3.888, 4.245, 17.245], [6.346, 9.943, 22.886], [2.356, 6.434, 24.491], [7.616, 8.275, 20.978], [1.457, 6.484, 20.784], [9.368, 4.741, 19.556], [10.191, 1.181, 23.391], [9.257, 1.282, 19.687], [7.597, 9.934, 24.475], [0.013, 10.024, 19.258], [1.101, 9.934, 22.91], [8.288, 6.457, 19.526], [2.551, 4.794, 20.871], [2.356, 2.932, 24.491], [9.229, 3.355, 14.0], [10.188, 4.681, 23.393], [7.838, 4.616, 21.09], [7.597, 6.434, 24.478], [2.356, 9.934, 24.491], [9.073, 9.932, 23.094], [10.435, 8.233, 21.235], [0.066, 2.923, 19.332], [6.348, 2.932, 22.888], [1.447, 2.99, 20.789], [2.853, 2.978, 19.32], [8.072, 10.148, 19.326], [7.596, 2.931, 24.477], [3.504, 8.184, 24.907], [4.935, 4.686, 23.372], [4.064, 4.638, 19.375], [6.706, 6.271, 20.726], [1.101, 2.928, 22.909], [3.819, 2.935, 23.092], [9.119, 8.312, 19.578], [3.968, 1.258, 19.363], [2.503, 1.097, 20.825], [4.934, 8.187, 23.369], [4.936, 1.186, 23.371], [5.206, 1.278, 21.191], [1.06, 8.185, 24.868], [8.743, 4.681, 24.909], [8.996, 4.86, 17.476], [10.19, 8.184, 23.393], [7.067, 2.558, 12.628], [10.49, 1.18, 21.285], [0.231, 6.438, 19.272], [1.06, 1.185, 24.868], [8.746, 1.18, 24.91], [8.02, 2.967, 19.166], [9.074, 6.433, 23.099], [3.503, 4.685, 24.906], [5.388, 2.836, 19.094], [2.536, 8.266, 20.923], [7.831, 8.204, 17.778], [6.26, 2.756, 10.653], [4.012, 8.374, 19.438], [2.851, 9.75, 19.023], [3.626, 1.638, 17.243], [8.506, 9.571, 13.869], [6.525, 7.951, 16.624], [1.276, 3.628, 16.482], [4.3, 2.665, 11.016], [9.22, 5.6, 12.106], [2.139, 7.804, 14.059], [6.548, 6.253, 16.262], [5.233, 10.024, 19.373], [2.965, 2.998, 16.221], [6.844, 4.037, 17.361], [7.657, 2.533, 14.349], [3.694, 3.728, 14.664], [2.585, 5.959, 13.893], [7.6, 0.675, 14.43], [8.904, 10.197, 12.022], [6.376, 3.453, 15.181], [2.217, 1.608, 15.038], [3.288, 6.646, 19.231], [5.926, 5.472, 18.988], [8.495, 2.669, 16.238], [9.992, 9.879, 14.584], [4.742, 5.246, 12.673], [1.905, 9.664, 13.777]]}, "structure_after_r2SCAN": {"cell_angstrom": [10.5, 10.5, 30.0], "elements": "Si Si Si O O Si O Si O O O O O Si O Si O Si O O O Si O O Si O O O O O Si Si Si O Si Si O Si O O O O Si O Si O O O O O Si Si O O O Si Si O O O Si O O Si O O O O O O O O Hf O O O Hf O O O O O O O O O O O Hf Hf O O O O Hf O Hf Hf Hf Hf Hf O O O O Hf O Hf O Hf Hf O O O O Hf O O Hf O Hf Hf Hf O O Hf Hf O Hf Hf O O O O Hf O O O O O O O O O O O Y W O O W W O O O W O O W Y W O O O O O O O O O O O O", "tags": "10000010011110101010001000001111110011000001101000111111111011110110100012221221221222211111122111212121121212221121112221122111221221211122122111111111111111111111111111111", "positions_angstrom": [[5.334, 5.927, 11.264], [4.351, 6.326, 8.672], [2.448, 8.462, 7.824], [2.838, 4.144, 5.984], [7.627, 9.33, 5.126], [5.653, 1.527, 7.573], [5.135, 0.862, 8.929], [7.677, 0.293, 5.82], [6.146, 0.677, 6.254], [9.784, 6.003, 14.613], [5.01, 9.679, 15.272], [4.048, 6.174, 10.239], [5.952, 7.42, 11.395], [7.079, 5.138, 5.926], [1.755, 7.988, 15.493], [1.261, 4.443, 6.233], [1.429, 3.278, 10.034], [0.442, 7.311, 6.174], [4.447, 9.514, 10.54], [1.574, 8.473, 6.44], [0.241, 3.421, 5.432], [9.214, 2.897, 5.748], [9.392, 4.078, 9.748], [8.537, 1.519, 5.089], [8.112, 7.9, 5.756], [5.745, 7.101, 8.514], [7.882, 7.853, 7.377], [10.353, 6.924, 7.625], [2.429, 4.113, 12.025], [8.477, 7.752, 12.864], [0.051, 7.592, 9.124], [8.665, 9.957, 10.424], [9.076, 5.499, 10.488], [0.177, 6.058, 9.931], [7.291, 6.694, 8.366], [4.309, 4.074, 6.662], [7.095, 9.512, 10.254], [4.671, 9.771, 13.696], [3.362, 9.729, 8.171], [4.557, 2.524, 6.974], [8.149, 4.062, 5.364], [8.451, 0.153, 7.238], [8.473, 1.536, 8.106], [9.6, 8.754, 9.75], [3.777, 0.096, 9.504], [7.405, 5.312, 7.518], [1.491, 8.28, 9.122], [3.285, 7.091, 7.738], [7.002, 2.208, 8.176], [9.685, 7.836, 5.322], [5.849, 9.001, 11.178], [3.287, 4.862, 13.124], [8.208, 6.577, 9.676], [0.504, 7.463, 12.774], [4.379, 8.433, 17.494], [9.625, 6.657, 13.179], [2.268, 0.897, 13.525], [8.822, 0.92, 9.595], [5.977, 9.691, 12.666], [4.376, 4.826, 8.097], [2.556, 2.612, 11.093], [6.431, 4.903, 10.64], [1.796, 1.686, 12.22], [0.492, 4.316, 9.361], [0.984, 4.418, 7.853], [2.672, 1.095, 9.988], [3.783, 8.455, 13.335], [9.368, 2.627, 7.346], [3.895, 0.645, 13.415], [7.318, 6.586, 5.191], [1.026, 5.926, 5.596], [5.529, 4.662, 5.736], [0.714, 10.417, 20.287], [3.224, 6.917, 22.627], [5.711, 1.671, 24.386], [3.224, 10.417, 22.629], [6.061, 3.448, 20.36], [5.754, 6.918, 22.429], [0.506, 6.913, 22.45], [4.605, 5.121, 20.797], [5.71, 5.169, 24.384], [2.912, 1.664, 24.447], [7.244, 1.776, 20.646], [8.151, 8.665, 24.45], [0.466, 5.164, 24.406], [5.711, 8.674, 24.379], [8.481, 3.41, 22.635], [7.132, 8.532, 14.828], [6.112, 10.579, 20.339], [9.556, 4.315, 15.735], [4.48, 8.426, 20.517], [-0.545, 5.162, 20.8], [3.602, 4.595, 16.848], [5.753, 10.424, 22.425], [1.763, 6.915, 24.03], [7.036, 8.765, 20.52], [0.848, 6.937, 20.311], [8.752, 5.216, 19.103], [9.598, 1.662, 22.93], [8.655, 1.759, 19.129], [7.004, 10.416, 24.014], [-0.59, 10.485, 18.783], [0.508, 10.416, 22.449], [7.695, 6.93, 19.073], [1.937, 5.236, 20.452], [1.763, 3.413, 24.03], [8.704, 3.754, 13.946], [9.596, 5.162, 22.932], [7.246, 5.1, 20.642], [7.004, 6.915, 24.017], [1.763, 10.415, 24.03], [8.48, 10.413, 22.633], [9.841, 8.697, 20.748], [-0.535, 3.418, 18.822], [5.756, 3.414, 22.427], [0.82, 3.443, 20.314], [2.235, 3.42, 18.84], [7.454, 10.618, 18.821], [7.004, 3.412, 24.016], [2.911, 8.665, 24.446], [4.342, 5.167, 22.91], [3.446, 5.102, 19.013], [6.117, 6.773, 20.3], [0.508, 3.409, 22.448], [3.226, 3.416, 22.631], [8.517, 8.793, 19.106], [3.41, 1.711, 19.041], [1.906, 1.574, 20.434], [4.341, 8.668, 22.908], [4.343, 1.667, 22.91], [4.654, 1.741, 20.766], [0.467, 8.666, 24.407], [8.15, 5.162, 24.448], [8.335, 5.146, 17.01], [9.597, 8.665, 22.932], [6.872, 2.398, 12.717], [9.884, 1.674, 20.77], [-0.354, 6.846, 18.78], [0.467, 1.666, 24.407], [8.153, 1.661, 24.448], [7.382, 3.444, 18.709], [8.481, 6.914, 22.638], [2.91, 5.166, 24.445], [4.781, 3.353, 18.775], [1.933, 8.74, 20.503], [7.169, 8.612, 17.363], [6.178, 2.757, 10.768], [3.37, 8.823, 19.045], [2.236, 10.221, 18.614], [3.365, 1.937, 16.95], [8.342, 9.435, 13.768], [5.861, 8.272, 16.26], [1.014, 3.908, 16.199], [4.183, 2.768, 10.945], [9.233, 5.523, 12.04], [1.982, 8.009, 13.823], [5.733, 6.559, 15.902], [4.611, 10.443, 19.007], [2.676, 3.253, 15.93], [6.04, 4.588, 17.072], [7.508, 2.47, 14.462], [3.52, 3.832, 14.386], [2.574, 6.2, 13.688], [7.683, 0.598, 14.376], [8.905, 10.185, 11.999], [6.09, 3.15, 15.32], [1.944, 1.796, 14.824], [2.62, 7.095, 18.81], [5.268, 6.044, 18.602], [8.629, 2.479, 16.04], [9.744, 9.362, 14.708], [4.776, 5.332, 12.643], [1.655, 9.878, 13.558]]}, "run_times": ["melt and quench of 2 cells with the learned potential PET-MAD, 64 runs (173 atoms): 2,105 to 6,368 s each on 4 vCPUs (AMD EPYC, Intel Xeon).", "r²SCAN relaxation, 128 runs (173 atoms): 142 to 796 s each on 16 vCPUs (AMD EPYC, Intel Xeon).", "HSE06 single point, 4 runs (173 atoms): 520 to 941 s each on 16 vCPUs (AMD EPYC, Intel Xeon)."]}